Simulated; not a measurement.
{"formula": "Ag2Te2O5", "space_group": "Ima2", "property": "orbital make-up of the electronic states", "method": {"name": "r²SCAN+rVV10, with Löwdin's projections of the states", "program": "our DFT code", "known_error": "In our tests on 61 crystals, our DFT code and VASP agreed within 0.05 eV on a centre and 1 point on a share nine times in ten, but another choice of orbitals often changes a share by 10 to 60% of itself, and typically moves a centre by 0.1 eV, or by 0.3 for an early metal's d and 0.7 for a metal's p."}, "notes": ["Our DFT code projects the states on free atoms' orbitals, made orthogonal by Löwdin's method, and our own script averages over energy, so counts and shares are approximate.", "A shell's centre is the mean energy of the middle 80% of its filled states, over all its element's atoms, and its marks are the means around their 10% and 90% points. Its count includes its share of the bonds, so a formally empty shell has one too.", "What a shell has below the lowest energy that is counted, as in the 2s bands of N, O and F, is left out, so its count can be short.", "Energies are from the valence-band top, and states are counted down to −12 eV, or −17 for Te 5s. A shell may have gaps between its marks, so its centre is a mean and needn't be a level. Weight in a distant band can pull a mark far out, and the centre too.", "The shares of the highest filled and the lowest empty state are means over any states that are degenerate with them. Those within 0.3 eV can differ, since a flatter band nearby can outweigh that state.", "The rest of the states lies in shells that aren't named, such as most elements' outer s, or in no orbital, as between the atoms. Most metals' empty p shells aren't projected on, so their neighbours' counts and shares take in part of that weight.", "These states are calculated without spin–orbit coupling, which would split Te 5p.", "The remaining notes are on the crystal's structure and ground state.", "r²SCAN+rVV10 puts Cu's and Ag's filled d levels too high, so such a compound's gap is typically 0.8 to 1.5 eV too narrow, and can close."], "caution": "The crystal's structure or ground state is in some doubt; see the notes after the results.", "values": {"filled_shells": {"Ag 4d": {"electrons_per_atom": 9.8, "centre_eV": -2.35, "lower_mark_eV": -4.0, "upper_mark_eV": -1.0}, "Te 5s": {"electrons_per_atom": 1.4, "centre_eV": -9.04, "lower_mark_eV": -11.4, "upper_mark_eV": -1.5}, "Te 5p": {"electrons_per_atom": 1.9, "centre_eV": -5.17, "lower_mark_eV": -7.1, "upper_mark_eV": -1.8}, "O 2p": {"electrons_per_atom": 5.0, "centre_eV": -3.59, "lower_mark_eV": -6.8, "upper_mark_eV": -1.1}}, "shares_within_0.3_eV_of_the_valence_band_top_percent": {"O 2p": 48, "Ag 4d": 40, "Te 5s": 4, "Te 5p": 3, "the rest": 4}, "shares_within_0.3_eV_of_the_conduction_band_bottom_percent": {"Te 5p": 49, "O 2p": 14, "Ag 4d": 2, "Te 5s": 2, "the rest": 33}, "shares_of_the_highest_filled_state_percent": {"O 2p": 51, "Ag 4d": 38, "Te 5s": 5, "Te 5p": 3, "the rest": 3}, "shares_of_the_lowest_empty_state_percent": {"Te 5p": 50, "O 2p": 14, "Ag 4d": 3, "Te 5s": 1, "the rest": 31}}, "structure": {"cell": {"a": 12.891, "b": 6.433, "c": 6.397}, "sites": [["Ag", "8c", 0.133, 0.0302, 0], ["Te", "4a", 0, 0, 0.423], ["Te", "4b", 0.25, 0.5212, 0.0549], ["O", "4b", 0.25, 0.1714, 0.3412], ["O", "8c", 0.0674, 0.1677, 0.6191], ["O", "8c", 0.1407, 0.6921, 0.9316]], "relaxed_in": "r²SCAN+rVV10", "starting_structure": "a calculated one from the Alexandria database"}, "ground_state": {"method": "r²SCAN+rVV10", "program": "our DFT code", "energy_above_hull_meV_per_atom": 70, "magnetic_order": "none"}, "notes_on_the_results": {"notes": ["The remaining notes are on the crystal's structure and ground state.", "The crystal's relaxation moved far from the starting structure."]}, "run_times": {"this_property": ["Our DFT code, r²SCAN+rVV10 single point with density of states (18 atoms, 5×5×5 k-mesh, 10×10×10 k-mesh for the density of states): 65 s on 16 vCPUs (AMD EPYC)."]}}